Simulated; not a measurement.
{"formula": "BiInTeO6", "space_group": "P-31c", "property": "electronic permittivity and Born charges", "method": {"name": "HSE06 perturbation theory, with the ions held, on the structure from r²SCAN", "program": "dft", "known_error": "In our tests of HSE06 on 19 crystals without moments, the electronic permittivity was typically 2% from the measured one, and at worst 35% too low."}, "notes": ["The indices and the reflectance, at normal incidence, hold well below the gap and above the vibrations, and the polarisability is by Clausius and Mossotti's relation. A single permittivity is a mean over directions, and the single index and the reflectance follow from the mean electronic permittivity. The principal indices are listed lowest first, and the birefringence is their spread.", "Tensors have x along a and y in the plane of a and b, and a Born tensor is that of the atom at its site's listed position, with a row for each direction of the field.", "The structure's stability wasn't tested in HSE06.", "The values leave out spin–orbit coupling.", "The remaining notes are on the crystal's structure and ground state.", "With spin–orbit coupling a gap in r²SCAN is usually too narrow, so it needn't be nearer the real one than the gap without."], "structure": {"cell": {"a": 5.42, "c": 9.764}, "sites": [["Bi", "2b", 0, 0, 0], ["In", "2c", "1/3", "2/3", 0.25], ["Te", "2d", "2/3", "1/3", 0.25], ["O", "12i", 0.0312, 0.378, 0.6386]], "relaxed_in": "r²SCAN", "starting_structure": "a calculated one from the Alexandria database"}, "values": {"electronic_permittivity": 4.49, "refractive_index": 2.12, "principal_refractive_indices": [2.088, 2.135, 2.135], "birefringence": 0.047, "reflectance_below_the_gap": 0.129, "electronic_polarisability_Å3_per_formula_unit": 15.9, "electronic_permittivity_tensor": [[4.56, 0, 0], [0, 4.56, 0], [0, 0, 4.36]], "born_charges_e": [{"site": "Bi", "mean": 5.16, "tensor": [[5.01, -0.22, 0], [0.22, 5.01, 0], [0, 0, 5.46]]}, {"site": "In", "mean": 3.36, "tensor": [[3.68, 0, 0], [0, 3.68, 0], [0, 0, 2.73]]}, {"site": "Te", "mean": 5.62, "tensor": [[5.8, 0, 0], [0, 5.8, 0], [0, 0, 5.26]]}, {"site": "O", "mean": -2.36, "tensor": [[-1.99, 0.08, 0.39], [-0.07, -2.84, -1.24], [0.33, -1.19, -2.24]]}]}, "ground_state": {"method": "r²SCAN", "program": "dft", "energy_above_hull_meV_per_atom": 22, "magnetic_order": "none"}, "notes_on_the_results": {"notes": ["The remaining notes are on the crystal's structure and ground state.", "Without spin–orbit coupling, a wide gap in r²SCAN of an oxide of Bi is typically within about 10% of the measured edge of absorption."]}, "run_times": {"this_property": ["HSE06 single point (18 atoms, 32 k-points): 28 s on 16 vCPUs (Intel Xeon).", "HSE06 DFPT permittivity and Born charges with their ground state (18 atoms, 32 k-points, further k-points of its own for the field's response): 82 s on 16 vCPUs (AMD EPYC).", "Together these used 29 vCPU-minutes."]}}